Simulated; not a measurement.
{"formula": "MgCoCr4O8", "space_group": "I-4m2", "property": "magnetic ordering temperature, exchange couplings and magnons", "method": {"name": "r²SCAN linear response, with a classical Monte Carlo", "program": "The DFT code and UppASD 6.0.2"}, "notes": ["These values belong to the calculated collinear order, which may well not be the real one, and another order would have others.", "The spins are turned slightly, with all the electrons free to relax, and the energy is mapped on E = −Σ J e·e over pairs of unit vectors, so a positive J favours parallel spins.", "The response leaves out the U with which the crystal was relaxed.", "The model leaves out anisotropy, which can hold a collinear order against a small gain.", "The Curie–Weiss temperature is much rougher than an ordering temperature, and can have the wrong sign where couplings compete.", "A coupling's neighbours are the number of such pairs that an atom of its first site has, on average.", "With the same couplings, quantum spins S would have mean-field and Curie–Weiss temperatures (S + 1)/S times as large as these classical ones.", "The remaining notes are on the crystal's structure and ground state.", "In our tests on oxides, the gap in r²SCAN with a U missed measured ones by 0.5 eV on average, and was about as often too wide as too narrow.", "r²SCAN+U can choose the wrong magnetic order, or give one to a crystal that really has none."], "caution": "Some of these results are doubtful; see the notes after them.", "values": {"neel_temperature_K": null, "mean_field_temperature_K": null, "curie_weiss_temperature_K": -319, "model_keeps_the_order": false, "magnon_bandwidth_meV": null, "mean_spins_with_what_they_induce_μB": {"Co": 2.9, "Cr": 2.92}, "chief_couplings": [{"pair": "Cr–Cr", "distance_Å": 2.94, "neighbours": 2, "spins": "opposed", "J_meV": -9.6}, {"pair": "Cr–Cr", "distance_Å": 2.96, "neighbours": 4, "spins": "38% opposed", "J_meV": {"from": -9.2, "to": -4.1}}, {"pair": "Cr–Cr", "distance_Å": 5.11, "neighbours": 12, "spins": "half opposed", "J_meV": {"from": 0.11, "to": 0.17}}, {"pair": "Cr–Cr", "distance_Å": 5.9, "neighbours": 4, "spins": "half opposed", "J_meV": -0.27}, {"pair": "Cr–Cr", "distance_Å": 5.9, "neighbours": 4, "spins": "half opposed", "J_meV": -0.1}, {"pair": "Co–Cr", "distance_Å": 3.46, "neighbours": 12, "spins": "67% opposed", "J_meV": -9.4}]}, "structure": {"cell": {"a": 5.915, "c": 8.311}, "sites": [["Mg", "2a", 0, 0, 0], ["Co", "2c", 0, 0.5, 0.25], ["Cr", "8i", 0.2504, 0, 0.3743], ["O", "8i", 0.2263, 0, 0.6139], ["O", "8i", 0.2734, 0, 0.1347]], "relaxed_in": "r²SCAN+U (U = 2.3 eV on Co and 1 eV on Cr)", "starting_structure": "a calculated one from the Open Quantum Materials Database"}, "ground_state": {"method": "r²SCAN+U", "program": "dft", "energy_above_hull_meV_per_atom": 1, "magnetic_order": "antiferromagnetic"}, "notes_on_the_results": {"notes": ["In this calculation it is an insulator.", "All of one atom's couplings add up to: Co +37.4, Cr +28.9 meV. In such a sum each counts as positive where it favours this order. The model fades them out between 7 and 14 Å, and each sum is of the faded ones, though the chief couplings are given whole. Pairs that the crystal's symmetry relates have different couplings in this order, which no Heisenberg model on a rigid lattice would give. One cause may be that the order strains the cell, so that the pairs' lengths differ from those listed by up to 0.02 Å. The couplings are therefore averaged, and then add up to: Co +36.2, Cr +21.3 meV. In the model, parallel spins lie 53 meV per spin above this order, with the structure held.", "Cooled in UppASD, the model ends in a spiral or canted state, 3.2 meV per spin below this order. That gain is 21.1% of the cooled state's energy. In that state the Co–Cr pairs at 3.46 Å that are parallel in this order have a mean cosine of −0.24, and the Co–Cr pairs at 3.46 Å that are opposed in this order have a mean cosine of −0.46. That is for the averaged couplings. With those that were calculated, a small turn lowers this order's energy markedly, so a canted state or another order may lie lower.", "In a classical Monte Carlo (UppASD) the cooled state orders at 39 K, against 145 K in mean field. Since that state isn't the collinear order that was calculated, neither of its temperatures is given as a value. Couplings from small turns may not hold so far from the calculated order, so they suggest only that turning some spins would lower it.", "The response is on a k-mesh of 64 points, with a smearing of 0.05 eV.", "For Cr, Mn, Fe and Ni, r²SCAN's couplings are usually too strong (judging by Alaei et al., arXiv:2504.15764). Classical spins order too low, which partly hides that in the temperature.", "The remaining notes are on the crystal's structure and ground state.", "The crystal's structure is within 0.1 Å of space group F-43m.", "In rougher runs, whose k-points may differ, another magnetic order has nearly the lowest one's energy, and a gap in r²SCAN+U that is about 0.3 eV narrower.", "In its magnetic order, a distortion strains the crystal by up to 0.4% and shifts atoms by up to 0.01 Å, which is averaged out in the structure that is given."]}, "run_times": {"this_property": ["r²SCAN single point (28 atoms, 64 k-points, spin-polarised, light settings): 31 s on 16 vCPUs (AMD EPYC).", "r²SCAN single point with exchange couplings (28 atoms, 64 k-points, spin-polarised): 4.2 min on 16 vCPUs (Intel Xeon).", "UppASD, classical Heisenberg Monte Carlo temperature scan with the model's ground state (10 spins and 1,966 couplings per cell, supercells of some thousands of spins): 1.9 min on 2 vCPUs (AMD EPYC).", "Together these used 78 vCPU-minutes."]}}